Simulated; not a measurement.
{"material": "amorphous SiO₂/largely crystalline HfO₂ with an oxide layer of 75% Sn and 25% Mo", "family": "dipole layers between amorphous silica and largely crystalline hafnia", "design": {"dopant": "Sn", "codopant": "Mo", "share": 25}, "added_cations_1e14_per_cm2": {"Mo": 1.81, "Sn": 5.44}, "method": "Learned potentials made this structure. NEP89 quenched the two films, and PET-MAD relaxed them, and then, with every mass set to 25 u, melted the middle of the stack at 5000 K, held it at 3200 K for 4.5 ps, cooled it to 1400 K in 9 ps and then to 100 K, and relaxed it. r²SCAN at 500 eV (PAW, Γ point, dipole correction) then relaxed it for up to 12 steps, towards 0.12 eV/Å. Atoms tagged 0 stayed where the potentials put them, and those tagged 2 moved as one body. The undoped stacks' and crystalline oxides' values were calculated beforehand in the DFT code, with the same PAW files. A threshold shift is the vacuum step of a blank, which is the same stack with a layer of HfO₂, less this stack's.", "check_against_measurements": "This method missed its check: for six elements, differences between mean shifts were 0.32 V off, where 0.25 was allowed and predicting no change gives 0.44. That supports a large change's direction, and not its size. The other quantities are unchecked. No measured shift was compared for Mo. No measured shift was compared for Sn.", "limits": "There is no silicon channel, gate metal or fixed charge, and the layer was put at the interface by hand. The potentials have no explicit long-range electrostatics. PET-MAD's energies favour large dipoles more than r²SCAN's do, so it probably exaggerates differences between layers. The slab's free faces can set its gap. The melt's height is fixed by an assumed volume for each oxide, which the added thickness mostly repeats.", "note": "This is one small glass. Its step scatters from glass to glass by 0.6 to 1.2 V, depending on the layer, so only the mean of many is a prediction. A state's shares are as the DFT code divides it among the atoms, and another division would give other shares.", "zero_of_the_shifts": "The blank only adds HfO₂ to HfO₂, which should shift nothing, yet its vacuum step lies 0.26 ± 0.05 V from that of the stack with no layer, for an unknown cause. So the zero of these shifts is unsure by about that much, and those from the blank were mostly more negative than the measured ones. This layer's mean shift is negative from the blank and positive from the stack with no layer, so the calculation doesn't show which way it moves a threshold.", "threshold_shift_of_all_cells_V": {"mean": -0.128, "standard_error": 0.074, "cells": 120, "mean_from_the_stack_with_no_layer": 0.146}, "r2SCAN": {"vacuum_step_hafnia_less_silica_eV": -1.054, "slab_gap_eV": 2.021, "highest_filled_state_shares": {"O": 0.95, "Si": 0.0, "Hf": 0.05, "Sn": 0.0, "Mo": 0.0}, "lowest_empty_state_shares": {"O": 0.38, "Si": 0.01, "Hf": 0.03, "Sn": 0.01, "Mo": 0.57}, "threshold_shift_V": -0.649, "largest_force_left_eV_per_angstrom": 0.114, "dopants": {"Mo": {"effective_coordination_number": 4.14, "oxygen_bond_angstrom": 1.786, "share_of_its_oxygens_on_Si": 0.11, "share_of_its_oxygens_on_Hf": 0.67}, "Sn": {"effective_coordination_number": 5.11, "oxygen_bond_angstrom": 2.033, "share_of_its_oxygens_on_Si": 0.36, "share_of_its_oxygens_on_Hf": 0.61}}, "Si_O_Si_bridges": 39, "oxygens_on_one_Si": 18, "O_O_bonds": 0}, "structure_from_the_learned_potentials": {"cell_angstrom": [10.5, 10.5, 30.0], "elements": "O O O O O Si Si Si Si O Si Si O O O O O O O O Si Si O O Si Si O O O O Si O O Si Si O O Si O O Si Si Si Si O Si O O O O O O Si Si O O O Si O O O O O Si O O O O O Si O O Hf O Hf Hf Hf Hf O O O O O O O O O O O Hf O O O O O O O O O O O O O O Hf Hf Hf O O O O O Hf Hf Hf O O O O O Hf Hf Hf Hf Hf Hf O Hf O Hf Hf O O O O O Hf Hf O O Hf O O O O O O Sn O O O Sn Sn O O O O O Sn O O Sn Mo Mo O Sn O O O O", "tags": "01101001111001001110010101100011110000111111101110000111000000000011100122111121112121122122212112121221121221212121121212212222112211112122211211111111111111111111111111", "positions_angstrom": [[1.5, 6.109, 8.802], [10.37, 5.464, 13.25], [0.463, 10.232, 11.62], [9.453, 1.032, 5.475], [3.531, 0.483, 16.476], [4.208, 8.184, 6.48], [9.647, 2.476, 6.27], [9.438, 4.196, 19.368], [0.893, 8.701, 11.557], [4.743, 10.251, 11.454], [8.108, 4.67, 9.682], [3.072, 6.487, 8.668], [7.533, 4.379, 8.171], [8.294, 3.2, 10.387], [8.498, 3.562, 5.856], [2.8, 2.696, 7.794], [1.922, 1.316, 9.932], [0.504, 2.324, 11.82], [4.079, 3.278, 16.255], [9.347, 2.106, 7.833], [7.524, 4.675, 6.585], [0.963, 6.631, 13.551], [7.769, 8.031, 7.914], [2.688, 3.785, 13.99], [6.704, 9.218, 7.944], [0.054, 6.705, 9.141], [5.631, 0.757, 17.852], [3.265, 4.152, 5.71], [8.193, 6.123, 6.2], [9.105, 8.671, 5.674], [9.336, 4.624, 14.18], [6.197, 2.762, 11.953], [9.602, 0.821, 9.905], [7.509, 2.052, 11.235], [9.963, 10.041, 5.986], [0.976, 9.902, 5.467], [5.645, 8.907, 6.758], [2.952, 1.328, 8.659], [6.781, 0.959, 10.296], [0.781, 0.733, 18.213], [3.639, 6.43, 11.773], [3.972, 9.097, 12.267], [0.51, 1.102, 10.763], [4.013, 4.101, 14.853], [0.379, 8.016, 12.928], [2.338, 2.895, 6.237], [9.49, 5.556, 9.607], [3.522, 6.655, 10.191], [4.371, 5.042, 12.017], [3.351, 7.867, 7.833], [0.69, 3.065, 6.105], [9.98, 10.101, 7.608], [4.397, 5.188, 6.348], [5.451, 0.082, 10.036], [5.909, 9.188, 9.358], [4.084, 5.684, 15.269], [5.934, 4.643, 6.145], [2.359, 10.478, 6.082], [3.961, 5.355, 7.916], [3.424, 9.337, 5.66], [2.252, 0.192, 7.714], [2.692, 1.472, 5.487], [4.458, 0.77, 8.922], [8.807, 7.499, 6.807], [10.143, 7.243, 7.67], [4.354, 6.725, 5.733], [9.122, 5.382, 15.599], [3.964, 9.474, 13.882], [2.269, 6.341, 12.631], [9.003, 0.622, 8.39], [7.481, 0.161, 7.96], [0.301, 7.869, 10.278], [3.938, 5.003, 24.104], [5.088, 3.252, 24.529], [7.408, 8.543, 20.314], [7.409, 1.52, 17.035], [0.141, 10.082, 16.624], [7.628, 4.738, 17.113], [10.338, 3.262, 24.533], [1.081, 10.246, 20.811], [2.769, 8.798, 19.296], [4.187, 3.863, 19.428], [2.646, 3.26, 24.48], [1.528, 9.397, 15.233], [5.408, 5.004, 22.715], [1.631, 3.264, 20.877], [7.209, 8.66, 18.14], [5.407, 8.505, 22.713], [10.334, 10.261, 24.528], [0.594, 6.017, 16.892], [7.893, 10.26, 24.478], [7.935, 8.509, 22.521], [5.409, 1.507, 22.71], [9.406, 1.166, 16.432], [2.643, 10.257, 24.476], [6.964, 10.375, 20.947], [4.351, 8.34, 16.958], [2.687, 1.512, 22.521], [6.644, 0.876, 15.253], [2.685, 8.511, 22.516], [8.212, 0.862, 18.764], [5.085, 10.256, 24.526], [5.083, 6.754, 24.528], [9.016, 6.578, 17.617], [2.329, 4.859, 19.819], [1.273, 10.262, 23.003], [4.384, 2.467, 18.005], [7.936, 5.008, 22.523], [10.334, 6.758, 24.529], [1.271, 1.375, 15.486], [7.891, 6.762, 24.479], [4.08, 6.083, 20.218], [6.527, 3.256, 23.003], [7.803, 1.714, 20.436], [1.277, 3.262, 23.005], [5.233, 8.829, 19.821], [7.996, 4.974, 19.303], [7.938, 1.511, 22.522], [6.434, 3.138, 18.044], [7.895, 3.259, 24.48], [4.227, 6.427, 17.056], [3.936, 8.505, 24.101], [9.186, 8.509, 24.106], [5.933, 4.962, 19.96], [6.523, 6.756, 23.004], [9.189, 5.008, 24.107], [2.642, 6.761, 24.472], [3.941, 1.506, 24.104], [0.491, 8.388, 17.74], [1.784, 1.474, 19.936], [6.524, 10.257, 23.003], [0.158, 8.511, 22.716], [6.505, 3.2, 20.85], [9.437, 2.953, 20.382], [9.304, 8.354, 20.038], [3.572, 0.953, 19.298], [9.19, 1.511, 24.108], [3.745, 7.909, 20.785], [0.159, 1.514, 22.717], [2.687, 5.006, 22.519], [1.272, 6.76, 23.0], [6.545, 6.77, 20.872], [5.868, 5.669, 17.984], [0.157, 5.01, 22.714], [2.453, 5.978, 17.912], [1.649, 6.938, 20.746], [4.644, 7.625, 12.282], [1.199, 2.552, 13.66], [7.91, 4.377, 13.372], [2.033, 2.955, 18.397], [9.291, 3.535, 17.823], [4.346, 9.794, 18.292], [6.234, 4.716, 12.267], [7.554, 3.252, 15.802], [7.045, 5.47, 10.626], [9.956, 3.138, 14.374], [2.525, 8.848, 11.588], [2.659, 1.096, 13.477], [0.729, 8.524, 19.749], [1.158, 6.769, 15.153], [8.993, 8.978, 15.891], [7.036, 2.339, 14.029], [8.013, 7.821, 16.826], [2.849, 0.028, 14.911], [6.865, 6.847, 15.942], [0.472, 2.53, 17.036], [0.274, 5.114, 19.18], [5.46, 3.796, 14.1], [8.205, 1.495, 12.59], [0.998, 4.26, 16.289]]}, "structure_after_r2SCAN": {"cell_angstrom": [10.5, 10.5, 30.0], "elements": "O O O O O Si Si Si Si O Si Si O O O O O O O O Si Si O O Si Si O O O O Si O O Si Si O O Si O O Si Si Si Si O Si O O O O O O Si Si O O O Si O O O O O Si O O O O O Si O O Hf O Hf Hf Hf Hf O O O O O O O O O O O Hf O O O O O O O O O O O O O O Hf Hf Hf O O O O O Hf Hf Hf O O O O O Hf Hf Hf Hf Hf Hf O Hf O Hf Hf O O O O O Hf Hf O O Hf O O O O O O Sn O O O Sn Sn O O O O O Sn O O Sn Mo Mo O Sn O O O O", "tags": "01101001111001001110010101100011110000111111101110000111000000000011100122111121112121122122212112121221121221212121121212212222112211112122211211111111111111111111111111", "positions_angstrom": [[1.5, 6.109, 8.802], [10.272, 5.494, 13.14], [0.457, 10.263, 11.616], [9.453, 1.032, 5.475], [3.348, 0.55, 16.417], [4.208, 8.184, 6.48], [9.647, 2.476, 6.27], [9.257, 4.136, 19.222], [0.872, 8.728, 11.527], [4.748, 10.227, 11.454], [8.109, 4.687, 9.672], [3.072, 6.487, 8.668], [7.533, 4.379, 8.171], [8.295, 3.217, 10.368], [8.498, 3.562, 5.856], [2.8, 2.696, 7.794], [1.914, 1.312, 9.92], [0.455, 2.366, 11.746], [3.912, 3.288, 16.114], [9.347, 2.106, 7.833], [7.524, 4.675, 6.585], [0.881, 6.635, 13.473], [7.769, 8.031, 7.914], [2.567, 3.847, 13.84], [6.704, 9.218, 7.944], [0.056, 6.713, 9.136], [5.462, 0.726, 17.731], [3.265, 4.152, 5.71], [8.193, 6.123, 6.2], [9.105, 8.671, 5.674], [9.238, 4.646, 14.061], [6.14, 2.796, 11.842], [9.585, 0.819, 9.9], [7.48, 2.074, 11.187], [9.963, 10.041, 5.986], [0.976, 9.902, 5.467], [5.645, 8.907, 6.758], [2.952, 1.328, 8.659], [6.773, 0.953, 10.272], [0.593, 0.676, 18.058], [3.577, 6.439, 11.743], [3.947, 9.092, 12.263], [0.496, 1.116, 10.734], [3.888, 4.117, 14.723], [0.323, 8.04, 12.88], [2.338, 2.895, 6.237], [9.488, 5.571, 9.607], [3.532, 6.728, 10.17], [4.289, 5.03, 11.923], [3.351, 7.867, 7.833], [0.69, 3.065, 6.105], [9.98, 10.101, 7.608], [4.397, 5.188, 6.348], [5.445, 0.072, 10.032], [5.91, 9.18, 9.357], [3.967, 5.697, 15.132], [5.934, 4.643, 6.145], [2.359, 10.478, 6.082], [3.961, 5.355, 7.916], [3.424, 9.337, 5.66], [2.252, 0.192, 7.714], [2.692, 1.472, 5.487], [4.458, 0.77, 8.922], [8.807, 7.499, 6.807], [10.143, 7.243, 7.67], [4.354, 6.725, 5.733], [9.026, 5.392, 15.491], [3.892, 9.494, 13.862], [2.188, 6.346, 12.554], [9.003, 0.622, 8.39], [7.481, 0.161, 7.96], [0.296, 7.902, 10.243], [3.739, 4.939, 23.929], [4.889, 3.188, 24.354], [7.23, 8.48, 20.152], [7.236, 1.488, 16.901], [-0.046, 10.017, 16.471], [7.442, 4.728, 16.982], [10.139, 3.197, 24.358], [0.891, 10.184, 20.642], [2.59, 8.739, 19.136], [4.0, 3.805, 19.287], [2.447, 3.195, 24.305], [1.404, 9.421, 15.135], [5.209, 4.939, 22.54], [1.437, 3.213, 20.71], [7.03, 8.631, 17.979], [5.208, 8.441, 22.538], [10.135, 10.196, 24.353], [0.404, 5.948, 16.762], [7.694, 10.195, 24.304], [7.736, 8.444, 22.346], [5.21, 1.442, 22.535], [9.234, 1.135, 16.27], [2.444, 10.192, 24.301], [6.774, 10.312, 20.773], [4.162, 8.339, 16.81], [2.488, 1.447, 22.346], [6.428, 0.884, 15.116], [2.486, 8.446, 22.341], [8.039, 0.8, 18.604], [4.886, 10.191, 24.351], [4.884, 6.689, 24.353], [8.821, 6.549, 17.521], [2.152, 4.813, 19.669], [1.074, 10.197, 22.828], [4.182, 2.42, 17.849], [7.737, 4.943, 22.348], [10.135, 6.694, 24.354], [1.132, 1.397, 15.337], [7.692, 6.698, 24.304], [3.896, 6.036, 20.059], [6.328, 3.191, 22.828], [7.61, 1.648, 20.274], [1.078, 3.198, 22.83], [5.052, 8.769, 19.665], [7.808, 4.903, 19.153], [7.739, 1.447, 22.347], [6.241, 3.107, 17.873], [7.696, 3.195, 24.305], [4.043, 6.422, 16.924], [3.737, 8.44, 23.926], [8.987, 8.444, 23.932], [5.741, 4.901, 19.811], [6.324, 6.691, 22.829], [8.99, 4.944, 23.932], [2.443, 6.696, 24.297], [3.742, 1.441, 23.929], [0.3, 8.347, 17.592], [1.589, 1.427, 19.79], [6.325, 10.192, 22.828], [-0.042, 8.446, 22.542], [6.309, 3.126, 20.677], [9.256, 2.878, 20.219], [9.129, 8.309, 19.871], [3.392, 0.905, 19.183], [8.991, 1.446, 23.933], [3.568, 7.853, 20.624], [-0.04, 1.45, 22.542], [2.488, 4.941, 22.344], [1.072, 6.695, 22.825], [6.362, 6.711, 20.7], [5.668, 5.633, 17.848], [-0.042, 4.945, 22.54], [2.284, 5.921, 17.774], [1.46, 6.88, 20.572], [4.589, 7.606, 12.312], [1.11, 2.576, 13.586], [7.797, 4.44, 13.295], [1.863, 2.878, 18.239], [9.114, 3.497, 17.671], [4.173, 9.767, 18.17], [6.153, 4.745, 12.182], [7.441, 3.24, 15.676], [7.02, 5.488, 10.581], [9.84, 3.159, 14.235], [2.504, 8.865, 11.572], [2.612, 1.139, 13.41], [0.552, 8.468, 19.592], [1.065, 6.74, 15.074], [8.82, 8.939, 15.731], [6.905, 2.356, 13.932], [7.848, 7.777, 16.681], [2.735, 0.052, 14.832], [6.714, 6.771, 15.809], [0.285, 2.477, 16.894], [0.089, 5.057, 19.028], [5.337, 3.789, 13.99], [8.134, 1.526, 12.562], [0.848, 4.203, 16.162]]}, "run_times": ["melt and quench of 2 cells with the learned potential PET-MAD, 64 runs (170 atoms): 3,435 to 5,877 s each on 4 vCPUs (AMD EPYC, Intel Xeon).", "r²SCAN relaxation, 128 runs (170 atoms): 149 to 1,060 s each on 16 vCPUs (AMD EPYC, Intel Xeon).", "HSE06 single point, 3 runs (170 atoms): 478 to 799 s each on 16 vCPUs (AMD EPYC, Intel Xeon)."]}